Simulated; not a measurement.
{"series": "Loss of Me from MgMeZ as a radical, in the gas", "what_changes": "the ligand Z, which stays", "about": "These values are gathered from the members' own records, and the series may have further members that aren't given here. A pair of members is compared in the methods that have both. The methods disagree on it if two put it in opposite orders, each by more than any stated margin, and it's otherwise too close to tell if one is within that margin. Signs are counted likewise. A percentage is null where the mean size is within the margin. Agreement between methods doesn't show that they're right.", "quantities": [{"quantity": "the reaction's enthalpy at 298 K, in kJ/mol", "methods_and_checks": ["Single points, in Gaussian bases, on PBE0-D3(BJ) structures, with shared vibrational and spin–orbit terms. CCSD(T) is in a triple-zeta basis, with MP2's correction to quadruple zeta. A member may never have been made. The check that follows covers only the members that are marked as within it. On 36 measured main-group bond enthalpies (nearly all to H, halogens or alkyls, and none of them to Ga or In), ωB97M-V is off by a mean of 10 kJ/mol (3.1%), and passes the marks that were set beforehand."], "members": [{"member": "MgCpMe (Z = Cp)", "ωB97M-V": 283.8, "PBE0-D3(BJ)": 258.6, "r²SCAN-D4": 246.2, "ωB97M(2)": 266.3, "CCSD(T)": 270.1}, {"member": "MgMe2 (Z = Me)", "ωB97M-V": 275.3, "PBE0-D3(BJ)": 251.7, "r²SCAN-D4": 240.9, "ωB97M(2)": 266.8, "CCSD(T)": 267.7}, {"member": "MgMeCl (Z = Cl)", "ωB97M-V": 278.4, "PBE0-D3(BJ)": 254.8, "r²SCAN-D4": 242.9, "ωB97M(2)": 262.5, "CCSD(T)": 267.6}], "agreement": {"margin": 4.0, "all methods": {"on_each_member's_sign": {"agree": 3, "disagree": 0}, "on_each_pair's_order": {"agree": 0, "disagree": 0, "too_close_to_tell": 3}}, "PBE0-D3(BJ) against ωB97M-V": {"on_each_member's_sign": {"agree": 3, "disagree": 0}, "on_each_pair's_order": {"agree": 1, "disagree": 0, "too_close_to_tell": 2}, "mean_difference": -24.1, "mean_absolute_difference_as_percent_of_the_mean_size": 8.6, "mean_absolute_difference_in_changes_between_members_as_percent_of_their_mean_size": 18.8}, "r²SCAN-D4 against ωB97M-V": {"on_each_member's_sign": {"agree": 3, "disagree": 0}, "on_each_pair's_order": {"agree": 1, "disagree": 0, "too_close_to_tell": 2}, "mean_difference": -35.8, "mean_absolute_difference_as_percent_of_the_mean_size": 12.8, "mean_absolute_difference_in_changes_between_members_as_percent_of_their_mean_size": 37.6}, "ωB97M(2) against ωB97M-V": {"on_each_member's_sign": {"agree": 3, "disagree": 0}, "on_each_pair's_order": {"agree": 0, "disagree": 0, "too_close_to_tell": 3}, "mean_difference": -14.0, "mean_absolute_difference_as_percent_of_the_mean_size": 5.0, "mean_absolute_difference_in_changes_between_members_as_percent_of_their_mean_size": 105.9}, "CCSD(T) against ωB97M-V": {"on_each_member's_sign": {"agree": 3, "disagree": 0}, "on_each_pair's_order": {"agree": 0, "disagree": 0, "too_close_to_tell": 3}, "mean_difference": -10.7, "mean_absolute_difference_as_percent_of_the_mean_size": 3.8, "mean_absolute_difference_in_changes_between_members_as_percent_of_their_mean_size": 71.8}}}, {"quantity": "the length of the bond that breaks, in Å", "methods_and_checks": ["Relaxed in PBE0-D3(BJ), in the DFT code. On 33 measured gas-phase bond lengths, PBE0-D3(BJ) is off by a mean of 0.009 Å (0.5%), and passes the marks that were set beforehand."], "members": [{"member": "MgCpMe (Z = Cp)", "PBE0-D3(BJ)": 2.077}, {"member": "MgMe2 (Z = Me)", "PBE0-D3(BJ)": 2.087}, {"member": "MgMeCl (Z = Cl)", "PBE0-D3(BJ)": 2.066}]}]}